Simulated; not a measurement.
{"formula": "GeSe", "space_group": "Pmmn", "property": "relaxed structure and formation energy", "method": {"name": "r²SCAN", "program": "dft", "known_error": "On layered and molecular crystals in our tests, it missed measured formation enthalpies by 0.09 eV per atom on average, and without dispersion forces made volumes 4% too large. Its competing phases and elements may have used any of our builds. Put on one zero, their energies agreed within 0.13 meV per atom in nine of ten, but about one magnetic run in fifty ended in another state."}, "notes": ["A learned potential took the relaxation's first steps, and DFT finished it. No distortion of lower symmetry was looked for, except any that an order of spins or orbitals brings, so the crystal may be unstable against one.", "The hull is built from a list of measured and predicted phases of these elements, in the same method. Most of those were relaxed by a learned potential and then loosely by DFT, which in a few left the potential's cell as it was.", "The formation energy is relative to diamond Ge and trigonal Se."], "caution": "Some of these results are doubtful; see the notes after them.", "structure": {"origin_choice": 2, "cell": {"a": 3.895, "b": 5.701, "c": 4.275}, "sites": [["Ge", "2a", 0.25, 0.25, 0.1815], ["Se", "2b", 0.25, 0.75, 0.2195]], "relaxed_in": "r²SCAN", "before_relaxation": {"source": "a calculated one from the Alexandria database", "space_group": "Pmmn", "origin_choice": 2, "cell": {"a": 3.984, "b": 5.693, "c": 4.089}, "sites": [["Ge", "2a", 0.25, 0.25, 0.2037], ["Se", "2b", 0.25, 0.75, 0.239]]}}, "values": {"formation_energy_eV_per_atom": -0.153, "energy_above_hull_meV_per_atom": 85, "cohesive_energy_eV_per_atom": 3.36, "band_gap_eV": 0.25, "gap_is_direct": false, "least_direct_gap_eV": 0.27, "density_g_per_cm3": 5.3, "volume_Å3_per_atom": 23.74, "magnetic_order": "none", "dimensions_of_bonding": 2, "is_polar": false, "nearest_neighbours_Å": {"Ge–Se": 2.59}, "neighbours": {"Ge": "6 Se (2 at 2.59, 2 at 2.86 and 2 at 3.22 Å)", "Se": "6 Ge (2 at 2.59, 2 at 2.86 and 2 at 3.22 Å)"}, "shortest_distances_of_other_pairs_Å": {"Ge–Ge": 3.79}, "lowest_mixture_of_other_formulas": [{"formula": "GeSe2", "space_group": "P2_1/c", "share_of_atoms": 0.75, "formation_energy_eV_per_atom": -0.317, "structure_is_from": "the Materials Project"}, {"formula": "Ge", "share_of_atoms": 0.25}], "energy_above_that_mixture_meV_per_atom": 85}, "measured": ["Measured on GeSe (orthorhombic): band gap 1.2 eV (approximate value).", "Measured on GeSe (Pnma): band gap 1.0 eV (single crystal, optical absorption).", "Measured on GeSe (Pnma): band gap 1.2 eV (optical).", "Measured on GeSe (Pnma): cohesive energy 642 kJ/mol (heats of formation).", "Measured on GeSe (Pnma): cohesive energy 642 kJ/mol, or 3.33 eV per atom (heats of formation).", "Measured on GeSe (orthorhombic, Pnma): density 5.56 g/cm³.", "Measured on GeSe (orthorhombic, Pnma): density 5.6 g/cm³ (298 K).", "Measured on GeSe (Pnma): density 5.6 g/cm³.", "Measured on GeSe (Pnma): formation enthalpy -50.3 kJ/mol (298.15 K, fluorine combustion calorimetry).", "Measured on GeSe (Pnma): formation enthalpy -50.3 kJ/mol, or -0.261 eV/atom (298.15 K, fluorine combustion calorimetry).", "Measured on GeSe (Pnma): smallest direct gap 1.15 eV (single crystal, room-temperature absorption).", "Measured on GeSe (orthorhombic layered, Pnma): smallest direct gap 1.21 eV (300 K, photoreflectance).", "Measured on GeSe (Pnma): volume 22.91 Å³/atom (diffraction).", "Measured on GeSe (Pnma): volume 22.57 Å³/atom (diffraction)."], "notes_on_the_results": {"notes": ["With a gap as narrow as this crystal's, r²SCAN can put the wrong valley lowest, as it does in Ge.", "Through its 6 Se, Ge shares edges with 12 Ge, and corners with 6 Ge (Ge–Se–Ge 169 to 173°).", "The strongest bonds, judged by their lengths, form layers, and the shortest contact between those is Ge–Se at 3.22 Å.", "Another structure of this formula, one from Alexandria in space group R-3m, lies 82 meV per atom below the crystal. That structure has a formation energy of −0.234 eV per atom and 25.2 Å³ per atom, and is listed with 4 atoms in its primitive cell. On its own mesh of k-points, that structure's gap is 0.4 eV in r²SCAN (a full calculation, which looks between those k-points, may find it up to 1 eV narrower, or closed).", "Another structure of this formula, a measured one (COD 1528768) in space group Pnma, lies 49 meV per atom below the crystal.", "No moments survive from a start with parallel spins.", "The band gap is indirect, from a point near k = (0, 0.42, 0.5) to a point near k = (0, 0.44, 0.5). At their nearest, the two edges' k-points lie 0.03 Å⁻¹ apart. The least direct gap lies at a point near k = (0, 0.43, 0.5). Here k is in the reciprocal axes of the conventional cell.", "In r²SCAN, a gap as narrow as this crystal's is often half the real one, or less."]}, "run_times": {"relaxation_and_ground_state": ["The learned potential PET-MAD, first guess at the structure, which DFT may not use (4 atoms): 12 s on 4 vCPUs (AMD EPYC).", "r²SCAN single point (4 atoms, 96 k-points, spin-polarised): 10 s on 4 vCPUs (AMD EPYC).", "r²SCAN relaxation, 2 runs (4 atoms): 14 s (200 k-points, 9 steps) and 21 s (420 k-points, 7 steps) on 4 vCPUs (AMD EPYC).", "r²SCAN single point with band energies, 5 runs (4 atoms, 240 k-points): from 7 s (bands at 31 k-points) to 14 s (bands at 232 k-points) on 4 vCPUs (AMD EPYC), summing to 44 s.", "Together these used 6.7 vCPU-minutes."]}}